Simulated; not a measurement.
{"formula": "C22H18Cr2HgO10", "space_group": "P-1", "property": "band gap", "method": {"name": "HSE06, without phonons or spin–orbit coupling, but for the values that name the coupling", "program": "dft", "known_error": ""}, "notes": ["HSE06's band edges were sought on its k-mesh, at points where the ground state's bands lie at or near their edges, and where its own levels pointed to a narrower gap. So a place that symmetry doesn't fix is usually taken from those bands, and is only rough.", "The change that spin–orbit coupling makes to the gap is from HSE06 made self-consistent with it.", "Coordinates of k are in the reciprocal axes of the conventional cell."], "structure": {"cell": {"a": 6.091, "b": 7.481, "c": 13.657, "alpha": 96.07, "beta": 98.97, "gamma": 113.2}, "sites": [["Cr", "2i", 0.1995, 0.1299, 0.8425], ["Hg", "1a", 0, 0, 0], ["H", "2i", 0.0207, 0.3096, 0.1593], ["H", "2i", -0.0147, 0.4875, 0.3737], ["H", "2i", 0.1806, 0.7595, 0.528], ["H", "2i", 0.2782, 0.1622, 0.2783], ["H", "2i", 0.2282, 0.4616, 0.4517], ["H", "2i", 0.2748, 0.5604, 0.3406], ["H", "2i", 0.446, 0.8611, 0.8255], ["H", "2i", 0.4797, 0.1048, 0.6913], ["H", "2i", 0.4628, 0.8329, 0.4873], ["C", "2i", -0.0266, 0.8712, 0.3898], ["C", "2i", 0.0517, 0.8019, 0.796], ["C", "2i", 0.0044, 0.748, 0.1407], ["C", "2i", 0.0789, 0.0107, 0.6823], ["C", "2i", 0.0843, 0.122, 0.2672], ["C", "2i", 0.1828, 0.555, 0.4034], ["C", "2i", 0.2989, 0.8892, 0.7858], ["C", "2i", 0.3168, 0.0175, 0.7159], ["C", "2i", 0.2646, 0.7597, 0.4631], ["C", "2i", 0.3889, 0.3754, 0.8232], ["C", "2i", 0.4428, 0.2053, 0.9564], ["O", "2i", 0.1261, 0.6619, 0.1409], ["O", "2i", 0.1755, 0.226, 0.5652], ["O", "2i", 0.2012, 0.884, 0.3991], ["O", "2i", 0.3861, 0.7425, 0.9787], ["O", "2i", 0.5069, 0.5315, 0.81]], "relaxed_in": "r²SCAN+rVV10", "starting_structure": "a measured one from the Crystallography Open Database"}, "values": {"band_gap_eV": 3.39, "gap_type": "indirect, but nearly direct", "valence_top_at": "near k = (0.19, 0.18, −0.44)", "conduction_bottom_at": "near k = (0.3, 0.34, −0.51)", "least_direct_gap_eV": 3.41, "least_direct_gap_at": "zone-boundary point k = (0.5, 0, −0.5)", "band_gap_with_spin_orbit_eV": 3.43, "least_direct_gap_with_spin_orbit_eV": 3.45}, "ground_state": {"method": "r²SCAN+rVV10", "program": "dft", "energy_above_hull_meV_per_atom": 313, "band_gap_eV": 2.67, "band_gap_with_spin_orbit_eV": 2.7, "magnetic_order": "none"}, "notes_on_the_results": {"notes": ["At their nearest, the two edges' k-points lie 0.23 Å⁻¹ apart.", "The remaining notes are on the crystal's structure and ground state.", "Its volume ends 7% smaller than in the measured structure from which it began. The calculation leaves out thermal and zero-point expansion."]}, "run_times": {"this_property": ["HSE06 single point with band energies (53 atoms, 18 k-points, bands at 10 k-points): 34 s on 32 vCPUs (Intel Xeon).", "HSE06 single point with band energies (53 atoms, 12 k-points, bands at 3 k-points): 29 s on 16 vCPUs (Intel Xeon).", "HSE06+SOC single point with band energies (53 atoms, 12 k-points, bands at 3 k-points): 3.2 min on 32 vCPUs (Intel Xeon).", "Together these used 2.2 vCPU-hours."]}}